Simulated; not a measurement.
{"formula": "BiSb3Te6", "space_group": "R-3m", "property": "point defect", "of": {"defect": "Te vacancy", "site": ["Te", "18h", 0.1621, 0.8379, 0.1192]}, "method": {"name": "DD-RSH-CAM supercell at one k-point, with the atoms held where r²SCAN+rVV10 left them after a search in PBEsol, and corrected for its size", "program": "Our DFT code for the hybrid's energies, with VASP 6.6.1 for the search and the defect's orbitals, our DFT code for the band gap and the permittivities, and pydefect 0.10.1 for the correction", "known_error": "Seven anion vacancies' levels were 0.2 eV from measured ones on average. Those checks against measurement, and any on this hybrid's levels in the notes, took its energies from VASP, and weren't repeated with our DFT code's, which are used here."}, "notes": ["Those differ slightly, which adds to the error of any difference between the runs, and can by itself fail a check.", "The study in r²SCAN has these doubts. A charge more negative than −2 would be unusual for this defect, and isn't counted. Its last electrons may be trapped on the host's atoms beside it. Whether a charge more negative than −2 is stable isn't known, since that turns on an energy that this method can't give. The hybrid ran only on its structures, so a level beside a charge of −3 isn't settled here either.", "The remaining notes are on the crystal's structure and ground state.", "The ground state's band edges weren't searched for again with spin–orbit coupling, so its gap with that may be too wide. The ground state's two gaps alone don't show whether spin–orbit coupling has inverted the bands.", "Without spin–orbit coupling, the gap in r²SCAN+rVV10 of a compound of Pb, Bi or Po can be far wider than the real one, as it is in PbTe and Bi₂Te₃.", "With spin–orbit coupling a gap in r²SCAN+rVV10 is usually too narrow, unless the bands are inverted, so it needn't be nearer the real one than the gap without."], "caution": "Some of these results are doubtful; see the notes after them.", "values": {"host_band_gap_eV": 0.38, "stable_charges": [2, -2], "further_charges_may_be_stable": true, "transition_levels": [{"charges": "+2/-2", "above_valence_band_eV": 0.14, "below_conduction_band_eV": 0.24}]}, "structure": {"cell": {"a": 8.628, "c": 31.106}, "sites": [["Bi", "6c", 0, 0, 0.3984], ["Sb", "18h", 0.1659, 0.8341, 0.9363], ["Te", "3a", 0, 0, 0], ["Te", "6c", 0, 0, 0.2162], ["Te", "9e", 0.5, 0, 0], ["Te", "18h", 0.1621, 0.8379, 0.1192]], "relaxed_in": "r²SCAN+rVV10", "starting_structure": "an ordered model of a disordered alloy, made by putting other elements into a structure from the Materials Project or the Crystallography Open Database and relaxing it with the learned potential PET-OMat"}, "ground_state": {"method": "r²SCAN+rVV10", "program": "our DFT code", "energy_above_hull_meV_per_atom": 0, "magnetic_order": "none"}, "notes_on_the_results": {"notes": ["Charges from +2 to −4 were calculated, in a supercell of 60 atoms whose images lie 11.5 Å apart. There, at one mean-value k-point, away from Γ, VASP relaxed 26 defect structures with PBEsol, and then, with r²SCAN+rVV10, the best at each charge that the defect held. A relaxation stops, often at its first step in the second functional, once it is predicted to gain under 4 meV more in the first or 8 meV in the second, and that gain is counted. One that runs out of steps may have up to 50 meV left. The size correction (after Kumagai and Oba) uses a static permittivity of 26 to 154 by axis, from our DFT code's perturbation theory with r²SCAN. That functional gives this crystal a direct gap of only 0.39 eV, so the permittivity is a rough one, from a coarse k-mesh that avoids the points of high symmetry. Of three sites it is on the one that is lowest at a charge of +2, by 0.18 and 0.20 eV in PBEsol. Its other charges were started only there, and on another site its levels may differ. Of the four sites that Te has, only three were calculated.", "VASP then ran DD-RSH-CAM on seven of the defect's structures and on the perfect cell, with the atoms held. Those are the states that were stable in r²SCAN or might become so, and the hybrid hasn't tested any other charge. The valence-band top is the perfect cell's highest level, moved by r²SCAN's step from its k-point to the true top, and the gap of 0.4 eV is DD-RSH-CAM's by our DFT code. These values leave out spin–orbit coupling, which narrows the ground state's gap by 0.20 eV. DD-RSH-CAM's share of exact exchange falls from 100% at short range to 3% at long range, which is the inverse of the crystal's electronic permittivity, and is half way between at 0.4 Å. Our DFT code then ran each of VASP's DD-RSH-CAM supercells again, with its own PAW files, starting from VASP's spins, and sought no other spin. The hybrid's energies and forces, the potentials for its size corrections and the perfect cell's levels are all our DFT code's. VASP's runs give only the shapes and heights of the defect's orbitals, which decide whether a state counts, and the atoms' shares of the spin.", "As the Fermi level rises through the gap, the defect's charge seems to go from +2 to −2, then −3, then −4. (+2/−2) lies 0.14 eV above the valence-band top and 0.24 eV below the conduction-band bottom. It takes more than one electron at once (negative U), and there the charge +1 lies 0.17 eV higher, 0 lies 0.06 eV higher and −1 lies 0.13 eV higher by a hydrogen-like estimate.", "At a charge of +2, its 2 nearest Sb (at first 3.00 Å away) move about 0.25 Å outwards, and its nearest Bi (at first 3.06 Å away) moves about 0.25 Å outwards. At a charge of −2, one Bi atom nearby moves 3.5 Å, into the empty site, and then has 3 Te at 3.04 to 3.51 Å and 2 Sb at 3.11 Å. At a charge of −3, with one unpaired electron and 42% of the atoms' spin on one Bi, one Bi atom nearby moves 3.3 Å, into the empty site, and then has 2 Sb at 3.06 Å and 3 Te at 3.31 to 3.54 Å. At a charge of −4, one Bi atom nearby moves 3.1 Å, into the empty site, and then has 2 Sb at 2.99 to 3.05 Å and 3 Te at 3.31 to 3.56 Å.", "That near the valence-band top, and at so high a charge, (+2/−2) may not lie in the gap at all, given the error of the correction for the cell's size. That near the conduction-band bottom, and at so high a charge, (+2/−2), (−2/−3) and (−3/−4) may not lie in the gap at all, given the error of the correction for the cell's size.", "At a charge of −2, −3 and −4 it has in effect become Bi on Te's site beside a vacancy of Bi. No barrier to that change was calculated, so a plain vacancy may persist, with other levels. Only the nearest neighbours are listed, so longer bonds may be left out.", "Separate calculations, on this crystal or similar ones, suggest that, at a charge of −3 or −4, the vacancy may have a lower structure than this search found. So the values that this is estimated to change most aren't given, and others may be off by some tenths of an eV. The other values and notes are for the structures that were found, which may persist behind a barrier that wasn't calculated."]}, "run_times": {"this_property": ["Our DFT code, r²SCAN DFPT permittivity and Born charges with their ground state (20 atoms, 108 k-points, 108-point k-mesh for the density and further k-points of its own for the field's response): 7.5 min on 16 vCPUs (AMD EPYC).", "Our DFT code, RPA@r²SCAN dielectric matrix at one q-point with its ground state (20 atoms, 1 k-point, 2,789 empty bands, 100 eV screening cutoff): 64 s on 16 vCPUs (AMD EPYC).", "Our DFT code, DD-RSH-CAM single point (20 atoms, 25 k-points): 2.9 min on 16 vCPUs (AMD EPYC).", "Our DFT code, DD-RSH-CAM's screened stand-in single point with band energies (20 atoms, 25 k-points, bands at 5 k-points): 3.5 min on 32 vCPUs (AMD EPYC).", "Our DFT code, r²SCAN single point (20 atoms, 16 k-points): 11 s on 4 vCPUs (AMD EPYC).", "Our DFT code, r²SCAN single point (20 atoms, 108 k-points): 8 s on 16 vCPUs (AMD EPYC).", "Our DFT code, r²SCAN single point with band energies, 3 runs (20 atoms, 49 k-points): from 10 s (bands at 14 k-points) to 16 s (bands at 39 k-points) on 16 vCPUs (AMD EPYC), summing to 37 s.", "Our DFT code, r²SCAN single point with band energies (20 atoms, 36 k-points, bands at 4 k-points): 14 s on 4 vCPUs (AMD EPYC).", "Our DFT code, HSE06 single point with band energies (20 atoms, 25 k-points, bands at 5 k-points): 3.6 min on 32 vCPUs (AMD EPYC).", "Our DFT code, r²SCAN DFPT permittivity and Born charges with their ground state (20 atoms, 16 k-points): 5.5 min on 16 vCPUs (AMD EPYC).", "Our DFT code, r²SCAN DFPT Γ-point phonons with their ground state (20 atoms, 16 k-points): 32 min on 16 vCPUs (AMD EPYC).", "pydefect, finite-size charge corrections, 39 runs: 2 to 4 s each on 4 vCPUs, summing to 1.7 min.", "Our DFT code, DD-RSH-CAM single point of a supercell, 8 runs (1 k-point): from 2.4 min to 8.7 min (both of those: 59 atoms) on 4 vCPUs (Intel Xeon), summing to 42 min.", "Its runs, timed or not, include those on the perfect crystal, and the semilocal search for the defect's structures."]}}